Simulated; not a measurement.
{"formula": "BaYTe2", "space_group": "R-3m", "property": "optical response and colour of a metal", "method": {"name": "r²SCAN+rVV10", "program": "dft", "known_error": "In our tests on 21 metals, its reflectance near 633 nm missed the measured one by 4 percentage points in the median, but by 19 to 28 in copper, TiN and AuAl₂, and in an earlier test by 38 in VN."}, "notes": ["The spectrum is that of independent particles, without local fields or spin–orbit coupling. The free electrons' damping isn't calculated, but taken as 0.1 eV. The transitions between bands are smeared by 0.1 eV, and their lifetimes, which would smooth peaks and dips, are left out.", "A reflectance is a flat surface's at normal incidence, and the colour is that of its mirror reflection in daylight. They and ε are means over polarisations. The film is free-standing and has that mean ε, and the sunlight is AM1.5G. The sphere is far smaller than the wavelength, and a value for a range is a mean over photon energy. The dip is the lowest clear local minimum from 390 to 750 nm, and its place is only rough.", "The lowest plasmon is taken as the first energy at which ε₁ rises through zero with an ε₂ under 2, or under 5 if that zero is sharp. The strongest peak of energy loss can lie far higher."], "structure": {"cell": {"a": 4.543, "c": 23.321}, "sites": [["Ba", "3a", 0, 0, 0], ["Y", "3b", 0, 0, 0.5], ["Te", "6c", 0, 0, 0.2389]], "relaxed_in": "r²SCAN+rVV10", "starting_structure": "a calculated one from the Alexandria database"}, "values": {"unscreened_plasma_energy_of_free_electrons_eV": 3.83, "least_unscreened_plasma_energy_over_polarisations_eV": 3.54, "polarisation_of_plasmon_and_onset": "across c", "lowest_plasmon_eV": 1.57, "interband_onset_eV": null, "width_of_clear_window_above_plasmon_eV": 0.0, "reflectance_percent": {"450 nm": 21, "550 nm": 11, "633 nm": 7, "650 nm": 7}, "permittivity_at_633_nm": {"ε1": 2.3, "ε2": 1.3}, "dip_in_reflectance": {"wavelength_nm": 650, "reflectance_percent": 7}, "interband_ε2": {"0.5 eV": 13, "0.75 eV": 4.5, "1 eV": 2.2, "1.25 eV": 1.4, "1.5 eV": 1.2, "2 eV": 1.0, "3 eV": 2.7, "5 eV": 9.1}, "colour_CIELAB": {"L*": 40, "a*": 0, "b*": -21, "C*": 21}, "sunlight_absorbed_by_an_opaque_piece_percent": 63, "daylight_through_a_10_nm_film_percent": 88, "width_of_hyperbolic_range_eV": 0.0, "absorption_of_a_small_sphere_in_water_um2_per_um3": {"400 to 700 nm": 5.5, "700 to 1350 nm": 27}, "mean_interband_ε2_from_800_to_2500_nm": 3.6}, "ground_state": {"method": "r²SCAN+rVV10", "program": "dft", "energy_above_hull_meV_per_atom": 24, "magnetic_order": "none"}, "notes_on_the_results": {"notes": ["The free electrons' plasma energy is 3.83 eV (4.0 across c and 3.5 along c). The plasmon is given for light polarised across c, where the crystal conducts best. With the transitions between bands, the lowest plasmon lies at 1.57 eV, where that polarisation's ε₁ rises through zero and ε₂, with the free electrons' part, is 1.6. By axis, the lowest plasmons are: 1.57 eV across c and 1.59 eV along c.", "Up to 8 eV, the mean ε₂ of the transitions between bands has local peaks of 13 at 0.5 eV and 9.2 at 5.1 eV. For light polarised across c, the ε₂ of the transitions between bands is already over 1 at 0.3 eV, the lowest energy that is looked at, so no onset is given. But it falls under 1 higher up. Counting only energies below 5 eV, it stays there longest from 2.09 eV, and that stretch ends at 2.66 eV. It is over 1 at the plasmon, so no clear window, in which it would stay under 1, opens there.", "Between 0.5 and 5 eV, a small sphere of it in water absorbs with its most prominent peak at 1.30 eV, where its cross-section for each volume is 71 μm² per μm³ and ε is −3.3 + 1.8i. The sphere's plasmon needs ε₁ near −3.5 and a small ε₂.", "From 6.04 eV to 6.70 eV, ε₁ is negative for one polarisation and positive for another. But to count as hyperbolic it has to be larger in size than ε₂ in both, and no such range is 0.05 eV wide. Within that stretch it comes nearest at 6.20 eV, where ε is −0.73 + 7.0i across c and 0.89 + 8.4i along c."]}, "run_times": {"this_property": ["r²SCAN+rVV10 single point with independent-particle optics (4 atoms, 500 k-points, 75 bands, k·p interpolation between the k-points): 41 s on 4 vCPUs (AMD EPYC)."]}}